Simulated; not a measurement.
{"formula": "FeSbO2Br", "space_group": "P2_1", "property": "Mössbauer parameters", "of": {"nucleus": "121Sb"}, "method": {"name": "r²SCAN+rVV10", "program": "dft", "known_error": "In our tests its isomer shifts missed 16 measured ones by 0.5 mm/s on average, and its quadrupole couplings missed 83 measured ones of various elements, three of them Sb's, by 10% in the median."}, "notes": ["The parameters are for atoms at rest. Velocities are for the γ ray of 37.13 keV. They are calculated without the U, on the structure and in the magnetic order that r²SCAN+U+rVV10 gave. The coupling is eQVzz, for the ground level's tabulated quadrupole moment Q of −543 mb (Stone, IAEA, INDC(NDS)-0833, 2021).", "The hyperfine field rests on the calculated magnetic order, leaves out its orbital and dipolar parts, and isn't given as a value. At Sb in Pd₂MnSb it was 15% too large (Phys. Rev. C 13, OSTI 7362589).", "The isomer shift is against InSb, from the density at the nucleus by a straight line that is fitted to the measured shifts of 16 sites. In our tests that line put InSb itself at +0.47 mm/s, and not at zero. How well it ranks similar crystals hasn't been tested.", "Spin–orbit coupling is left out, which can move the gradients at and beside Sb. In our tests it moved some heavy elements' by next to nothing, and Bi's in Bi₂Se₃ by over half.", "The gradients are those of the magnetic state, whose order, uneven filling of the orbitals or slight distortion can give a site a gradient or an asymmetry that the structure's symmetry forbids.", "The remaining notes are on the crystal's structure and ground state.", "In our tests on oxides, the gap in r²SCAN with a U missed measured ones by 0.5 eV on average, and was about as often too wide as too narrow.", "r²SCAN+U+rVV10 can choose the wrong magnetic order, or give one to a crystal that really has none.", "With a U, an order of the d orbitals can distort a crystal far more than it really does."], "caution": "The crystal's structure or ground state is in some doubt; see the notes after the results.", "values": {"sites": {"Sb": {"isomer_shift_mm_per_s": -5.1, "quadrupole_coupling_mm_per_s": 12.7, "Vzz_1e21_V_per_m2": -29.0, "asymmetry": 0.15, "contact_hyperfine_field_T": null}}}, "structure": {"cell": {"a": 6.112, "b": 3.835, "c": 7.529, "beta": 103.96}, "sites": [["Fe", "2a", 0.1582, 0, 0.4225], ["Sb", "2a", 0.1745, 0.9942, 0.8998], ["O", "2a", 0.0202, 0.4911, 0.3604], ["O", "2a", 0.0196, 0.4938, 0.8974], ["Br", "2a", 0.4622, 0.4882, 0.6834]], "relaxed_in": "r²SCAN+U+rVV10 (U = 2.5 eV on Fe)", "starting_structure": "a calculated one from the Alexandria database"}, "ground_state": {"method": "r²SCAN+U+rVV10", "program": "dft", "energy_above_hull_meV_per_atom": 50, "magnetic_order": "antiferromagnetic"}, "notes_on_the_results": {"notes": ["At Sb the calculation gives a contact hyperfine field of size 0.9 to 3.0 T.", "By Löwdin's projections, Sb's valence shell holds 1.75 s and 1.92 p electrons, of which the p orbital along the axis of Vzz holds 0.81 electrons, and the two across it 0.55 each on average. These counts move charge from anions to cations, so they compare only between sites with like neighbours, and to about 0.03 electron. In our tests such counts followed large changes of a gradient, but not always those of about 10%. In a few test crystals an s electron was worth about −19 mm/s of shift, and a p electron +1.", "The remaining notes are on the crystal's structure and ground state.", "The crystal's structure is within 0.1 Å of space group P2_1/m.", "The crystal's relaxation began in space group P2_1/m with 10 atoms in the primitive cell, and didn't keep that symmetry.", "The electrons with a U may settle in several states, and this is the lowest that a search found in this cell."]}, "run_times": {"this_property": ["r²SCAN+rVV10 single point, 3 runs (20 atoms, spin-polarised): from 66 s (24 k-points) to 3.4 min (120 k-points) on 16 vCPUs (Intel Xeon), summing to 7.8 min.", "r²SCAN+rVV10 single point with electric field gradients (20 atoms, 120 k-points, spin-polarised): 1.8 min on 16 vCPUs (AMD EPYC).", "Together these used 2.6 vCPU-hours."]}}